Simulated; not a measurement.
{"formula": "RhSnIrO6", "space_group": "P4_2nm", "property": "relaxed structure and formation energy", "method": {"name": "r²SCAN", "program": "Our DFT code, and our DFT code for spin–orbit coupling, in r²SCAN's locally collinear form", "known_error": "On oxides and halides in our tests, it missed measured formation enthalpies by 0.07 eV per atom and volumes by 1% on average. Its competing phases and elements may have used any of our builds. Put on one zero, their energies agreed within 0.13 meV per atom in nine of ten, but about one magnetic run in fifty ended in another state."}, "notes": ["A learned potential took the relaxation's first steps, and DFT finished it. No distortion of lower symmetry was looked for, except any that an order of spins or orbitals brings, so the crystal may be unstable against one.", "The values with spin–orbit coupling rest on a further run, with no atom moved and the spins started along c. All the others leave it out. In our tests on six compounds, our DFT code and VASP differed by 0.01 eV per atom on average in the coupling's effect on the formation energy.", "The hull is built from a list of measured and predicted phases of these elements, in the same method. Most of those were relaxed by a learned potential and then loosely by DFT, which in a few left the potential's cell as it was.", "In our tests the cohesive energies of 22 transition metals missed by 0.4 eV per atom on average, and a compound carries its elements' errors in proportion.", "A label such as O1 counts that element's sites, in the structure's order.", "Our list of phases has no other structure of this formula, so none was compared.", "Without a U, r²SCAN can turn an insulating oxide or halide with moments into a metal.", "The magnetic orders were compared without spin–orbit coupling, which is strong on Ir, and can change which is lowest.", "r²SCAN can give a metal moments that are too large, or that the real one lacks, and can choose the wrong order."], "caution": "Some of these results are doubtful; see the notes after them.", "structure": {"cell": {"a": 4.586, "c": 9.5}, "sites": [["Rh", "2a", 0, 0, 0], ["Sn", "2a", 0, 0, 0.3313], ["Ir", "2a", 0, 0, 0.6636], ["O", "4c", 0.1852, 0.1852, 0.8302], ["O", "4c", 0.1932, 0.1932, 0.502], ["O", "4c", 0.199, 0.199, 0.163]], "relaxed_in": "r²SCAN", "before_relaxation": {"source": "a calculated one from the Alexandria database", "space_group": "P4_2nm", "cell": {"a": 4.641, "c": 9.629}, "sites": [["Rh", "2a", 0, 0, 0], ["Sn", "2a", 0, 0, 0.3313], ["Ir", "2a", 0, 0, 0.6631], ["O", "4c", 0.1849, 0.1849, 0.8302], ["O", "4c", 0.1935, 0.1935, 0.502], ["O", "4c", 0.1994, 0.1994, 0.1622]]}}, "values": {"formation_energy_eV_per_atom": -1.208, "energy_above_hull_meV_per_atom": 69, "cohesive_energy_eV_per_atom": 4.86, "band_gap_eV": 0.0, "states_at_fermi_level_per_eV_per_atom": 0.15, "unenhanced_sommerfeld_coefficient_mJ_per_K2_per_mol_of_atoms": 0.36, "density_g_per_cm3": 8.47, "volume_Å3_per_atom": 11.1, "magnetic_order": "antiferromagnetic", "kind_of_order_is_decided_in_this_method": true, "net_moment_μB_per_formula_unit": 0.0, "formation_energy_with_spin_orbit_eV_per_atom": -1.219, "band_gap_with_spin_orbit_eV": 0.0, "states_at_fermi_level_with_spin_orbit_per_eV_per_atom": 0.16, "dimensions_of_bonding": 3, "is_polar": true, "nearest_neighbours_Å": {"Ir–O": 1.95, "Rh–O": 1.99, "Sn–O": 2.04}, "neighbours": {"Rh": "6 O (2 at 1.99, 2 at 2.01 and 2 at 2.02 Å) [RhO₆ octahedron, angles 73 to 104°]", "Sn": "6 O (2 at 2.04 and 4 at 2.05 Å) [SnO₆ octahedron, angles 75 to 103°]", "Ir": "6 O (2 at 1.95, 2 at 1.98 and 2 at 1.99 Å) [IrO₆ octahedron, angles 74 to 104°]", "O1": "1 Ir at 1.99 Å, 1 Rh at 2.01 Å and 1 Sn at 2.04 Å", "O2": "1 Ir at 1.98 Å, 1 Rh at 1.99 Å and 1 Sn at 2.05 Å", "O3": "1 Ir at 1.95 Å, 1 Rh at 2.02 Å and 1 Sn at 2.05 Å"}, "shortest_distances_of_other_pairs_Å": {"Rh–Sn": 3.15, "Sn–Ir": 3.16, "Rh–Ir": 3.2}, "lowest_mixture_of_other_formulas": [{"formula": "RhIrO4", "space_group": "Cmmm", "share_of_atoms": 0.667, "formation_energy_eV_per_atom": -0.981, "structure_is_from": "OQMD"}, {"formula": "SnO2", "space_group": "P4_2/mnm", "share_of_atoms": 0.333, "formation_energy_eV_per_atom": -1.869, "structure_is_from": "the Materials Project"}], "energy_above_that_mixture_meV_per_atom": 69}, "notes_on_the_results": {"notes": ["The states at the Fermi level are averaged over about 0.1 eV. Its bands overlap so little that this average may be what gives it most of them, so they and the Sommerfeld coefficient are only rough.", "Through its 6 O, Rh shares edges with 1 Sn and 1 Ir, and corners with 4 Sn and 4 Ir. Through its 6 O, Sn shares edges with 1 Rh and 1 Ir, and corners with 4 Rh and 4 Ir. Through its 6 O, Ir shares edges with 1 Rh and 1 Sn, and corners with 4 Rh and 4 Sn.", "The formation energy is relative to fcc Rh, grey Sn, fcc Ir and O₂ molecules.", "It has no gap, as the valence and conduction bands overlap, by at least 0.08 eV.", "With spin–orbit coupling it has no gap, as the valence and conduction bands overlap by at least 0.03 eV. Without it there is none, as they overlap by at least 0.08 eV. The two overlaps come from different k-points, so a change in them needn't all be the coupling's.", "With spin–orbit coupling, Ir's spin density can point many ways within each atom, and r²SCAN has no unique form for that. The run with it takes the locally collinear form, which follows the spin's direction at each point. The gap and Ir's spin can depend strongly on that choice, and on the code. The projected form, which is our DFT code's default and takes only the spin along one axis, tends to give narrower gaps, and the multicollinear form wider ones. None is known to be the most accurate. We haven't tested this form's energies or densities of states against another code."]}, "run_times": {"relaxation_and_ground_state": ["The learned potential PET-MAD, first guess at the structure, which DFT may not use (18 atoms): 14 s on 4 vCPUs (AMD EPYC).", "Our DFT code, r²SCAN single point, 10 runs (18 atoms): from 8 s (100 k-points, light settings) to 57 s (100 k-points, spin-polarised, light settings) on 4 vCPUs (AMD EPYC), summing to 3.6 min.", "Our DFT code, r²SCAN single point, 13 runs (spin-polarised): from 13 s (36 atoms, 75 k-points, light settings) to 29 s (18 atoms, 486 k-points) on 16 vCPUs (AMD EPYC), summing to 4.5 min.", "Our DFT code, r²SCAN relaxation, 2 runs (spin-polarised, 5 steps): 26 s (18 atoms, 192 k-points) and 29 s (36 atoms, 100 k-points) on 16 vCPUs (AMD EPYC).", "Our DFT code, r²SCAN single point with band energies, 3 runs (36 atoms, 243 k-points, spin-polarised): from 47 s (bands at 26 k-points) to 2.6 min (bands at 184 k-points) on 16 vCPUs (AMD EPYC), summing to 4.4 min.", "Our DFT code, r²SCAN single point with band energies (36 atoms, 75 k-points, bands at 11 k-points, with the density of states on a finer mesh, spin-polarised): 97 s on 16 vCPUs (Intel Xeon).", "Our DFT code, r²SCAN+SOC single point with band energies (36 atoms, 75 k-points, bands at 11 k-points, with a search for the band edges over many further k-points, with the density of states on a finer mesh): 8.6 min on 16 vCPUs (Intel Xeon).", "Together these used 5.6 vCPU-hours."]}}